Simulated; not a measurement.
{"formula": "BiSe2", "space_group": "C2/m", "property": "point defect", "of": {"defect": "As on Se's site", "site": ["Se", "4i", 0.3903, 0, 0.9299]}, "method": {"name": "HSE06 supercell at one k-point, with the atoms held where r²SCAN+rVV10 left them after a search in PBEsol, and corrected for its size", "program": "VASP 6.6.1, with our DFT code for the band gap and the permittivities, our DFT code for the step to the valence-band top, and pydefect 0.10.1 for the correction", "known_error": "Only two deep acceptors' levels were checked, which were 0.06 and 0.13 eV deeper than measured. Any check of this hybrid's levels against measurement, here or in the notes, used r²SCAN's step from the supercell's highest filled level to the valence-band top. None was repeated with the hybrid's own step, which is used here. That step is calculated in our DFT code, and is taken to be the same in VASP."}, "notes": ["Charges from +3 to −1 were calculated, in a supercell of 48 atoms whose images lie 11.5 Å apart. There, at one mean-value k-point, away from Γ, VASP relaxed 19 defect structures with PBEsol, and then, with r²SCAN+rVV10, the best at each charge that the defect held. A relaxation stops, often at its first step in the second functional, once it is predicted to gain under 4 meV more in the first or 8 meV in the second, and that gain is counted. One that runs out of steps may have up to 50 meV left. The size correction (after Kumagai and Oba) uses a static permittivity of 13 to 93 by axis. Of two sites it is on the one that is lowest at a charge of −1, by 0.50 eV in PBEsol. Its other charges were started only there, and on another site its levels may differ.", "Only the nearest neighbours are listed, so longer bonds may be left out.", "The remaining notes are on the crystal's structure and ground state.", "The ground state's two gaps alone don't show whether spin–orbit coupling has inverted the bands.", "Without spin–orbit coupling, the gap in r²SCAN+rVV10 of a compound of Pb, Bi or Po can be far wider than the real one, as it is in PbTe and Bi₂Te₃.", "With spin–orbit coupling a gap in r²SCAN+rVV10 is usually too narrow, unless the bands are inverted, so it needn't be nearer the real one than the gap without."], "caution": "The crystal's structure or ground state is in some doubt; see the notes after the results.", "structure": {"cell": {"a": 11.213, "b": 4.103, "c": 8.035, "beta": 107.4}, "sites": [["Bi", "4i", 0.1013, 0, 0.3275], ["Se", "4i", 0.351, 0, 0.3911], ["Se", "4i", 0.3903, 0, 0.9299]], "relaxed_in": "r²SCAN+rVV10", "starting_structure": "a calculated one from the Alexandria database"}, "values": {"host_band_gap_eV": 1.03, "stable_charges": [3, -1], "transition_levels": [{"charges": "+3/-1", "above_valence_band_eV": null, "below_conduction_band_eV": null}]}, "ground_state": {"method": "r²SCAN+rVV10", "program": "our DFT code", "energy_above_hull_meV_per_atom": 37, "magnetic_order": "none"}, "notes_on_the_results": {"notes": ["VASP then ran HSE06 on six of the defect's structures and on the perfect cell, with the atoms held. Those are the states that were stable in r²SCAN or might become so, and the hybrid hasn't tested any other charge. The valence-band top is the perfect cell's highest level, moved by HSE06's own step from its k-point to the true top, and the gap of 1.0 eV is HSE06's by our DFT code. These values leave out spin–orbit coupling, which narrows the ground state's gap by 0.50 eV. The step from the perfect cell's highest filled level to the valence-band top is 0.32 eV, by two HSE06 runs in our DFT code on r²SCAN+rVV10's structures: the perfect supercell at its one k-point, and the crystal's own cell on a k-mesh. Having only one k-point shifts that level, usually downwards through the exact exchange, and counting the step from it cancels that error.", "As the Fermi level rises through the gap, the defect's charge goes from +3 to −1.", "At a charge of −1, it has 1 Se at 2.43 Å and 2 Bi at 2.82 Å, where Se had 1 Se at 2.38 Å and 2 Bi at 2.93 Å. At a charge of +3, it has 3 Se at 2.37 to 2.57 Å, where Se had 1 Se at 2.38 Å, and lies 1.8 Å off the site, and one Se atom has moved 1.9 Å towards the defect's site.", "With two or more holes, this defect may have a lower structure than the search found, since the atoms around it can then bond or move in more ways than were tried. So the values that this is likeliest to change aren't given, and the others are for the structures that were found.", "The remaining notes are on the crystal's structure and ground state.", "The crystal's relaxation moved far from the starting structure.", "The crystal's relaxation began in space group P-1 with 6 atoms in the primitive cell, and ended within 0.03 Å of the higher symmetry of space group C2/m.", "Another structure of this formula, one from the Materials Project in space group C2/m too but with its atoms arranged differently, lies 22 meV per atom below the crystal."]}, "run_times": {"this_property": ["Our DFT code, r²SCAN single point, 2 runs (6 atoms): 9 s (64 k-points) and 16 s (216 k-points) on 4 vCPUs (AMD EPYC).", "Our DFT code, r²SCAN single point with band energies (6 atoms, 160 k-points, bands at 371 k-points): 13 s on 16 vCPUs (AMD EPYC).", "Our DFT code, r²SCAN single point with band energies, 4 runs (6 atoms, 160 k-points): from 15 s (bands at 45 k-points) to 19 s (bands at 15 k-points) on 4 vCPUs (AMD EPYC), summing to 71 s.", "Our DFT code, HSE06 single point with band energies (6 atoms, 105 k-points, bands at 8 k-points): 3.0 min on 16 vCPUs (AMD EPYC).", "Our DFT code, r²SCAN single point with band energies (6 atoms, 120 k-points, bands at 4 k-points): 11 s on 4 vCPUs (AMD EPYC).", "Our DFT code, r²SCAN DFPT Γ-point phonons, permittivity and Born charges with their ground state (6 atoms, 160 k-points, 972-point k-mesh for the density and further k-points of its own for the field's response): 88 s on 16 vCPUs (AMD EPYC).", "pydefect, finite-size charge corrections, 50 runs: 2 to 4 s each on 4 vCPUs, summing to 2.1 min.", "Our DFT code, HSE06 single point of the perfect supercell for the step to the valence-band top (48 atoms, 1 k-point): 16 s on 16 vCPUs (Intel Xeon).", "Our DFT code, HSE06 single point with band edges for the step to the valence-band top (6 atoms, 140 k-points): 13 s on 16 vCPUs (Intel Xeon).", "Its runs, timed or not, include those on the perfect crystal, and the semilocal search for the defect's structures."]}}